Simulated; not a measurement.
{"material": "amorphous SiO₂/largely crystalline HfO₂ with an oxide layer of 75% Li and 25% W", "family": "dipole layers between amorphous silica and largely crystalline hafnia", "design": {"dopant": "Li", "codopant": "W", "share": 25}, "added_cations_1e14_per_cm2": {"Li": 5.44, "W": 1.81}, "method": "Learned potentials made this structure. NEP89 quenched the two films, and PET-MAD relaxed them, and then, with every mass set to 25 u, melted the middle of the stack at 5000 K, held it at 3200 K for 4.5 ps, cooled it to 1400 K in 9 ps and then to 100 K, and relaxed it. r²SCAN at 500 eV (PAW, Γ point, dipole correction) then relaxed it for up to 12 steps, towards 0.12 eV/Å. Atoms tagged 0 stayed where the potentials put them, and those tagged 2 moved as one body. The undoped stacks' and crystalline oxides' values were calculated beforehand in the DFT code, with the same PAW files. A threshold shift is the vacuum step of a blank, which is the same stack with a layer of HfO₂, less this stack's.", "check_against_measurements": "This method missed its check: for six elements, differences between mean shifts were 0.32 V off, where 0.25 was allowed and predicting no change gives 0.44. That supports a large change's direction, and not its size. The other quantities are unchecked. No measured shift was compared for Li. No measured shift was compared for W.", "limits": "There is no silicon channel, gate metal or fixed charge, and the layer was put at the interface by hand. The potentials have no explicit long-range electrostatics. PET-MAD's energies favour large dipoles more than r²SCAN's do, so it probably exaggerates differences between layers. The slab's free faces can set its gap. The melt's height is fixed by an assumed volume for each oxide, which the added thickness mostly repeats.", "note": "This is one small glass. Its step scatters from glass to glass by 0.6 to 1.2 V, depending on the layer, so only the mean of many is a prediction. A state's shares are as the DFT code divides it among the atoms, and another division would give other shares.", "zero_of_the_shifts": "The blank only adds HfO₂ to HfO₂, which should shift nothing, yet its vacuum step lies 0.26 ± 0.05 V from that of the stack with no layer, for an unknown cause. So the zero of these shifts is unsure by about that much, and those from the blank were mostly more negative than the measured ones.", "threshold_shift_of_all_cells_V": {"mean": -0.741, "standard_error": 0.079, "cells": 127, "mean_from_the_stack_with_no_layer": -0.474}, "r2SCAN": {"vacuum_step_hafnia_less_silica_eV": -0.851, "slab_gap_eV": 3.149, "highest_filled_state_shares": {"O": 0.95, "Si": 0.0, "Hf": 0.04, "Li": 0.01, "W": 0.0}, "lowest_empty_state_shares": {"O": 0.38, "Si": 0.02, "Hf": 0.04, "Li": 0.0, "W": 0.56}, "threshold_shift_V": 0.084, "largest_force_left_eV_per_angstrom": 0.059, "dopants": {"Li": {"effective_coordination_number": 3.09, "oxygen_bond_angstrom": 1.952, "share_of_its_oxygens_on_Si": 0.56, "share_of_its_oxygens_on_Hf": 0.69}, "W": {"effective_coordination_number": 4.33, "oxygen_bond_angstrom": 1.806, "share_of_its_oxygens_on_Si": 0.33, "share_of_its_oxygens_on_Hf": 0.56}}, "Si_O_Si_bridges": 41, "oxygens_on_one_Si": 14, "O_O_bonds": 0}, "structure_from_the_learned_potentials": {"cell_angstrom": [10.5, 10.5, 28.0], "elements": "O Si Si O O Si Si O O Si O O O O O O Si Si O O O O O Si O O O O O Si O O Si Si Si O O O O O Si O Si O O Si O Si O O O O O O Si Si Si O Si O Si O O O O O Si Si Si O O O O O Hf O O O O O Hf O Hf O Hf O O O O Hf O O O O O Hf O Hf Hf O Hf O O Hf Hf O O O O Hf O O Hf O O Hf Hf O Hf Hf O Hf Hf O O O Hf O O O O Hf O Hf O O Hf Hf O O O O O O Li Li O O O Li W O O O O W O Li O Li Li", "tags": "10001001011011011111001100001111101001110010110010011001110010110010011122221221212122121122222112222121121211221221121211111121211221122211111111111111111111111", "positions_angstrom": [[9.504, 4.888, 15.263], [0.858, 0.258, 6.541], [0.683, 7.931, 6.193], [0.767, 7.976, 7.823], [6.853, 6.474, 11.569], [5.648, 7.048, 6.447], [1.409, 3.101, 6.606], [6.046, 6.018, 17.056], [6.904, 7.275, 5.395], [1.705, 1.85, 12.325], [0.157, 8.88, 12.516], [8.52, 2.298, 8.068], [4.962, 0.189, 14.898], [4.012, 0.134, 10.318], [2.857, 6.079, 7.912], [6.34, 8.636, 13.219], [3.438, 6.998, 11.98], [6.048, 9.443, 14.637], [10.156, 9.608, 9.85], [2.081, 8.861, 9.961], [10.346, 3.455, 6.347], [1.143, 9.414, 5.659], [1.932, 0.271, 11.906], [9.572, 9.142, 11.284], [4.306, 6.373, 5.791], [8.108, 4.556, 6.847], [7.948, 8.412, 7.48], [8.141, 2.042, 5.595], [8.946, 7.732, 11.032], [7.385, 2.471, 9.246], [8.659, 10.32, 11.859], [1.546, 5.039, 9.893], [6.242, 6.994, 12.985], [8.178, 8.204, 5.859], [5.597, 0.328, 10.169], [1.36, 10.481, 8.063], [1.685, 6.778, 5.665], [1.859, 2.58, 10.887], [6.31, 9.524, 9.48], [3.487, 8.656, 12.067], [8.206, 0.493, 6.149], [6.148, 6.028, 7.595], [7.728, 1.123, 11.884], [6.993, 0.261, 7.243], [4.668, 6.551, 12.952], [2.871, 9.747, 11.058], [1.627, 2.932, 8.193], [8.802, 3.104, 6.672], [6.169, 0.641, 11.67], [5.395, 8.51, 7.177], [6.852, 3.969, 9.098], [8.116, 2.125, 10.666], [3.775, 6.631, 10.403], [9.749, 0.4, 6.663], [2.838, 5.842, 6.318], [2.121, 3.493, 9.615], [8.331, 6.229, 10.895], [9.282, 5.2, 11.64], [6.639, 9.308, 7.912], [1.596, 1.596, 5.973], [0.385, 4.864, 16.09], [2.412, 4.269, 6.033], [6.918, 1.469, 16.832], [6.012, 1.588, 9.252], [9.667, 7.594, 5.669], [8.064, 9.692, 5.154], [3.067, 5.598, 9.423], [0.899, 9.18, 8.914], [7.376, 5.182, 8.164], [8.236, 6.031, 9.249], [2.771, 2.148, 13.539], [3.662, 4.054, 9.455], [4.613, 6.362, 21.035], [4.282, 8.112, 22.846], [3.134, 9.862, 22.42], [7.091, 4.612, 22.799], [1.075, 0.141, 14.841], [9.536, 8.115, 22.843], [7.134, 9.866, 20.84], [2.148, 8.094, 14.597], [0.47, 1.113, 21.313], [2.984, 4.472, 18.754], [5.727, 4.612, 21.321], [0.759, 8.208, 18.888], [3.137, 2.862, 22.417], [1.839, 4.618, 22.796], [7.012, 6.224, 14.176], [7.14, 6.356, 20.838], [10.008, 8.311, 15.35], [7.629, 10.127, 18.702], [4.61, 2.862, 21.027], [4.608, 9.865, 21.035], [9.861, 6.366, 21.03], [1.838, 1.113, 22.786], [9.535, 4.618, 22.846], [2.353, 9.586, 18.794], [3.312, 7.958, 19.105], [8.39, 6.363, 22.423], [5.725, 1.115, 21.325], [9.533, 1.108, 22.841], [8.388, 2.864, 22.428], [6.042, 9.663, 17.521], [1.885, 2.866, 20.833], [2.503, 2.58, 18.479], [1.317, 2.325, 15.097], [7.14, 2.863, 20.842], [4.829, 2.767, 17.665], [9.861, 2.867, 21.038], [0.761, 1.5, 19.02], [9.831, 2.997, 18.651], [9.854, 9.863, 21.025], [7.094, 8.112, 22.792], [9.726, 8.067, 17.518], [1.885, 9.86, 20.833], [1.889, 6.362, 20.833], [6.664, 2.832, 18.657], [7.247, 6.323, 18.743], [4.279, 1.117, 22.846], [4.789, 7.819, 17.399], [3.137, 6.362, 22.421], [7.463, 10.295, 14.877], [4.771, 0.74, 17.249], [2.093, 6.219, 18.597], [5.996, 4.66, 19.277], [0.357, 4.611, 19.282], [2.642, 1.86, 16.529], [0.476, 4.617, 21.319], [1.533, 4.407, 15.01], [1.841, 8.115, 22.79], [8.406, 8.122, 19.053], [3.419, 9.549, 17.049], [8.388, 9.862, 22.422], [7.091, 1.117, 22.801], [7.567, 5.296, 15.771], [5.86, 7.693, 19.138], [4.281, 4.608, 22.84], [0.474, 8.116, 21.315], [5.723, 8.114, 21.321], [8.46, 6.604, 17.055], [5.947, 0.995, 19.22], [3.412, 0.837, 18.899], [8.189, 4.074, 17.939], [8.433, 1.565, 18.957], [0.363, 2.285, 13.111], [3.569, 9.23, 15.189], [2.473, 5.932, 14.276], [2.105, 6.311, 12.463], [9.529, 1.818, 15.551], [7.81, 1.897, 13.286], [9.465, 3.888, 12.957], [7.823, 1.643, 15.225], [3.375, 6.453, 17.083], [5.334, 8.257, 15.476], [0.502, 3.41, 16.972], [9.133, 9.904, 17.389], [0.701, 9.009, 14.274], [0.668, 6.172, 17.018], [4.576, 4.783, 17.718], [7.134, 3.359, 15.206], [4.442, 1.409, 13.638], [0.64, 5.664, 11.496]]}, "structure_after_r2SCAN": {"cell_angstrom": [10.5, 10.5, 28.0], "elements": "O Si Si O O Si Si O O Si O O O O O O Si Si O O O O O Si O O O O O Si O O Si Si Si O O O O O Si O Si O O Si O Si O O O O O O Si Si Si O Si O Si O O O O O Si Si Si O O O O O Hf O O O O O Hf O Hf O Hf O O O O Hf O O O O O Hf O Hf Hf O Hf O O Hf Hf O O O O Hf O O Hf O O Hf Hf O Hf Hf O Hf Hf O O O Hf O O O O Hf O Hf O O Hf Hf O O O O O O Li Li O O O Li W O O O O W O Li O Li Li", "tags": "10001001011011011111001100001111101001110010110010011001110010110010011122221221212122121122222112222121121211221221121211111121211221122211111111111111111111111", "positions_angstrom": [[9.617, 4.653, 15.095], [0.858, 0.258, 6.541], [0.683, 7.931, 6.193], [0.767, 7.976, 7.823], [6.887, 6.254, 11.447], [5.648, 7.048, 6.447], [1.409, 3.101, 6.606], [6.156, 5.76, 16.867], [6.904, 7.275, 5.395], [1.812, 1.735, 12.267], [0.233, 8.768, 12.434], [8.52, 2.298, 8.068], [5.085, -0.006, 14.728], [4.052, 0.076, 10.307], [2.857, 6.079, 7.912], [6.461, 8.448, 13.042], [3.501, 6.91, 11.955], [6.164, 9.248, 14.464], [10.133, 9.514, 9.831], [2.107, 8.812, 9.915], [10.346, 3.455, 6.347], [1.143, 9.414, 5.659], [1.96, 0.16, 11.841], [9.593, 9.012, 11.269], [4.306, 6.373, 5.791], [8.108, 4.556, 6.847], [7.948, 8.412, 7.48], [8.141, 2.042, 5.595], [8.976, 7.589, 11.076], [7.39, 2.466, 9.243], [8.66, 10.191, 11.795], [1.615, 4.98, 9.916], [6.325, 6.808, 12.87], [8.178, 8.204, 5.859], [5.628, 0.308, 10.178], [1.36, 10.481, 8.063], [1.685, 6.778, 5.665], [1.998, 2.487, 10.841], [6.348, 9.514, 9.483], [3.555, 8.568, 12.024], [8.206, 0.493, 6.149], [6.148, 6.028, 7.595], [7.796, 1.031, 11.833], [6.993, 0.261, 7.243], [4.739, 6.412, 12.886], [2.921, 9.654, 11.021], [1.627, 2.932, 8.193], [8.802, 3.104, 6.672], [6.21, 0.609, 11.678], [5.395, 8.51, 7.177], [6.852, 3.969, 9.098], [8.158, 2.053, 10.623], [3.835, 6.583, 10.369], [9.749, 0.4, 6.663], [2.838, 5.842, 6.318], [2.192, 3.448, 9.6], [8.398, 6.088, 10.836], [9.346, 5.015, 11.519], [6.639, 9.308, 7.912], [1.596, 1.596, 5.973], [0.5, 4.639, 15.917], [2.412, 4.269, 6.033], [6.992, 1.181, 16.703], [6.015, 1.585, 9.272], [9.667, 7.594, 5.669], [8.064, 9.692, 5.154], [3.108, 5.559, 9.401], [0.899, 9.18, 8.914], [7.376, 5.182, 8.164], [8.317, 6.0, 9.185], [2.905, 1.976, 13.459], [3.72, 4.024, 9.382], [4.733, 6.048, 20.851], [4.403, 7.797, 22.662], [3.254, 9.548, 22.236], [7.211, 4.298, 22.616], [1.111, -0.029, 14.771], [9.656, 7.801, 22.66], [7.254, 9.551, 20.657], [2.286, 7.97, 14.492], [0.59, 0.798, 21.13], [3.135, 4.23, 18.618], [5.847, 4.297, 21.138], [0.88, 7.915, 18.75], [3.257, 2.547, 22.234], [1.959, 4.303, 22.612], [7.126, 6.031, 14.03], [7.26, 6.042, 20.655], [10.143, 8.045, 15.234], [7.74, 9.818, 18.537], [4.73, 2.548, 20.843], [4.729, 9.55, 20.852], [9.981, 6.051, 20.847], [1.958, 0.798, 22.602], [9.655, 4.303, 22.663], [2.455, 9.327, 18.607], [3.429, 7.695, 18.9], [8.51, 6.048, 22.24], [5.845, 0.8, 21.141], [9.653, 0.794, 22.658], [8.508, 2.549, 22.245], [6.154, 9.376, 17.345], [2.005, 2.552, 20.65], [2.687, 2.316, 18.41], [1.456, 2.126, 15.033], [7.26, 2.548, 20.658], [4.92, 2.485, 17.567], [9.981, 2.552, 20.854], [0.911, 1.187, 18.822], [9.966, 2.668, 18.44], [9.974, 9.548, 20.841], [7.214, 7.798, 22.608], [9.839, 7.769, 17.393], [2.005, 9.545, 20.649], [2.009, 6.047, 20.65], [6.798, 2.542, 18.503], [7.346, 6.034, 18.571], [4.399, 0.802, 22.662], [4.897, 7.552, 17.209], [3.257, 6.047, 22.238], [7.579, 10.106, 14.684], [4.88, 0.47, 17.114], [2.225, 5.955, 18.414], [6.121, 4.37, 19.094], [0.492, 4.269, 19.1], [2.772, 1.602, 16.431], [0.596, 4.302, 21.135], [1.688, 4.222, 14.878], [1.962, 7.8, 22.607], [8.526, 7.824, 18.914], [3.526, 9.305, 16.869], [8.508, 9.547, 22.238], [7.211, 0.802, 22.617], [7.683, 5.052, 15.596], [5.971, 7.415, 18.955], [4.401, 4.294, 22.657], [0.594, 7.802, 21.132], [5.843, 7.799, 21.138], [8.579, 6.308, 16.917], [6.075, 0.695, 19.05], [3.552, 0.536, 18.789], [8.318, 3.762, 17.773], [8.561, 1.249, 18.783], [0.469, 2.156, 13.04], [3.705, 9.089, 15.012], [2.665, 5.782, 14.278], [2.175, 6.221, 12.449], [9.589, 1.612, 15.535], [8.009, 1.81, 13.207], [9.497, 3.537, 12.713], [7.908, 1.437, 15.129], [3.476, 6.182, 16.868], [5.446, 8.05, 15.284], [0.624, 3.184, 16.784], [9.231, 9.597, 17.223], [0.806, 8.833, 14.188], [0.767, 5.926, 16.876], [4.695, 4.496, 17.516], [7.161, 3.131, 15.13], [4.618, 1.29, 13.496], [0.696, 5.535, 11.542]]}, "run_times": ["melt and quench of 2 cells with the learned potential PET-MAD, 64 runs (161 atoms): 2,930 to 5,419 s each on 4 vCPUs (AMD EPYC, Intel Xeon).", "r²SCAN relaxation, 127 runs (161 atoms): 95 to 744 s each on 16 vCPUs (AMD EPYC, Intel Xeon).", "HSE06 single point, 4 runs (161 atoms): 447 to 603 s each on 16 vCPUs (AMD EPYC, Intel Xeon)."]}